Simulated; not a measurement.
{"formula": "Fe15GaAl4", "space_group": "P4/mmm", "property": "magnetic ground state among collinear orders", "method": {"name": "r²SCAN", "program": "dft", "known_error": "On metals of V to Ni other than oxides and halides in our tests, it told rightly whether a magnet has a net moment or is an antiferromagnet in 82 of 96, made strong magnets' net moments 14% too large on average, and gave moments to 13 of 22 that have no magnetic order. Its competing phases and elements may have used one too. Put on one zero, their energies agreed within 0.13 meV per atom in nine of ten, but about one magnetic run in fifty ended in another state."}, "notes": ["The moments are spins alone, and a site's is that within a sphere whose radius is about 0.4 of its atom's shortest bond.", "A label such as Fe1 counts that element's sites, in the structure's order.", "Moments that are too large can reverse the polarisation's sign, as they do in iron.", "r²SCAN puts the magnetic metals Cr, Fe and Co too low in energy beside many of their compounds, so one that has been made can seem unstable, most of all where that element is among its competing phases.", "In our tests r²SCAN made most magnetic metals' net moments too large, a few by over half. A weak moment can be several times too large, and even a large one may not be real."], "caution": "Some of these results are doubtful; see the notes after them.", "structure": {"cell": {"a": 3.661, "c": 18.03}, "sites": [["Fe", "1a", 0, 0, 0], ["Fe", "2e", 0, 0.5, 0.5], ["Fe", "2g", 0, 0, 0.1999], ["Fe", "2g", 0, 0, 0.4], ["Fe", "4i", 0, 0.5, 0.1001], ["Fe", "4i", 0, 0.5, 0.3], ["Ga", "1c", 0.5, 0.5, 0], ["Al", "2h", 0.5, 0.5, 0.2002], ["Al", "2h", 0.5, 0.5, 0.4]], "relaxed_in": "r²SCAN", "starting_structure": "a calculated one from the Alexandria database"}, "values": {"magnetic_order": "ferromagnetic", "kind_of_order_is_decided_in_this_method": true, "net_moment_μB_per_formula_unit": 36.06, "magnetisation_T": 1.74, "site_moments_μB": {"Fe1": 2.6, "Fe2": 2.57, "Fe3": 2.59, "Fe4": 2.58, "Fe5": 2.59, "Fe6": 2.57, "Ga": -0.16, "Al1": -0.18, "Al2": -0.18}, "spin_polarisation_at_fermi_level_percent": -46, "list_of_orders": [{"order": "parallel spins", "energy_meV_per_magnetic_atom": 0}, {"order": "spins opposed in none of the Fe3–Fe5 pairs at 2.57 Å, none of the Fe2–Fe4 pairs at 2.57 Å, half of the Fe1–Fe5 pairs at 2.57 Å and none of the Fe3–Fe6 pairs at 2.57 Å", "energy_meV_per_magnetic_atom": 37}, {"order": "spins opposed in none of the Fe3–Fe5 pairs at 2.57 Å, none of the Fe2–Fe4 pairs at 2.57 Å, all of the Fe1–Fe5 pairs at 2.57 Å and none of the Fe3–Fe6 pairs at 2.57 Å", "energy_meV_per_magnetic_atom": 69}, {"order": "spins opposed in all of the Fe3–Fe5 pairs at 2.57 Å, none of the Fe2–Fe4 pairs at 2.57 Å, none of the Fe1–Fe5 pairs at 2.57 Å and none of the Fe3–Fe6 pairs at 2.57 Å", "energy_meV_per_magnetic_atom": 79}]}, "ground_state": {"method": "r²SCAN", "program": "dft", "energy_above_hull_meV_per_atom": 10}, "notes_on_the_results": {"notes": ["By their coarse meshes of k-points, the list's energies can be several meV off.", "The polarisation is averaged over about 0.1 eV, and is negative since it favours the minority spin.", "This is the lowest state found from 49 collinear starts. The list's distances and energies, per Fe, are from rougher runs with fewer k-points, on the structure relaxed from parallel spins. With the two compared states relaxed and with the full k-points, the best other state of short period (spins opposed in none of the Fe3–Fe5 pairs at 2.57 Å, all of Fe2–Fe4 at 2.57 Å, none of Fe1–Fe5 at 2.57 Å and none of Fe3–Fe6 at 2.57 Å) lies 57 meV per Fe higher. An order that turns over less often, as with two layers up and two down, lies closer to parallel spins, at +30 meV per Fe with the full k-points, but isn't counted as the best other state. The list leaves out further states, from +71 up."]}}